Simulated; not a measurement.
{"formula": "SiC", "space_group": "P6_3mc", "property": "point defect", "of": {"defect": "C vacancy", "site": ["C", "2a", 0, 0, 0.1719]}, "method": {"name": "r²SCAN supercell at one k-point, searched from several starting structures in PBEsol, corrected for its size, and set against HSE06's band edges", "program": "VASP 6.6.1, with our DFT code for the band edges and the permittivity, and pydefect 0.10.1 for the correction", "known_error": "Seven anion vacancies' levels were 0.6 eV from measured ones on average; formation energies were 0.5 eV off for Schottky and Frenkel pairs, nearly all in halides, and a like calculation of neutral oxygen vacancies was 0.8 eV off."}, "notes": ["The remaining notes are on the crystal's structure and ground state.", "The gap in r²SCAN is typically 20 to 30% too narrow, by our tests."], "caution": "Some of these results are doubtful; see the notes after them.", "structure": {"cell": {"a": 3.078, "c": 40.289}, "sites": [["Si", "2a", 0, 0, 0], ["Si", "2a", 0, 0, 0.125], ["Si", "2a", 0, 0, 0.2501], ["Si", "2b", "1/3", "2/3", 0.0625], ["Si", "2b", "1/3", "2/3", 0.3125], ["Si", "2b", "1/3", "2/3", 0.4376], ["Si", "2b", "1/3", "2/3", 0.6876], ["Si", "2b", "1/3", "2/3", 0.8751], ["C", "2a", 0, 0, 0.0469], ["C", "2a", 0, 0, 0.1719], ["C", "2a", 0, 0, 0.297], ["C", "2b", "1/3", "2/3", 0.1095], ["C", "2b", "1/3", "2/3", 0.3594], ["C", "2b", "1/3", "2/3", 0.4844], ["C", "2b", "1/3", "2/3", 0.7346], ["C", "2b", "1/3", "2/3", 0.9221]], "relaxed_in": "r²SCAN", "starting_structure": "a calculated one from the Materials Project"}, "values": {"host_band_gap_eV": 2.87, "stable_charges": [2, 1, 0, -1], "further_charges_may_be_stable": true, "transition_levels": [{"charges": "+2/+1", "above_valence_band_eV": 1.54, "below_conduction_band_eV": 1.33}, {"charges": "+1/0", "above_valence_band_eV": 1.8, "below_conduction_band_eV": 1.07}, {"charges": "0/-1", "above_valence_band_eV": 2.82, "below_conduction_band_eV": 0.05}], "formation_energy_with_fermi_level_at_valence_band_top_eV": {"+2": 0.77, "+1": 2.31, "0": 4.11, "-1": 6.93}, "formation_energy_with_fermi_level_in_mid_gap_eV": 3.64, "growth_for_these_energies": {"favours_the_defect": "most", "chemical_potentials_from_elements_at_0_K_eV": {"C": -0.6}, "in_equilibrium_with": ["elemental Si"]}, "opposite_growth": {"chemical_potentials_from_elements_at_0_K_eV": {"C": 0.0}, "in_equilibrium_with": ["elemental C"], "adds_to_formation_energy_eV": 0.6}, "unpaired_electrons": {"+2": 0, "+1": 1, "0": 0, "-1": 1}, "capture_of_a_carrier": {"charge_before": 1, "captures": "hole", "zero_phonon_line_eV": 1.54, "relaxation_energy_eV": 0.34, "mean_phonon_energy_meV": 52, "huang_rhys_factor": 6.5, "classical_barrier_to_nonradiative_capture_eV": 1.08, "emission_peak_if_radiative_eV": 1.21, "emission_width_at_300_K_eV": 0.36}}, "ground_state": {"method": "r²SCAN", "program": "our DFT code", "energy_above_hull_meV_per_atom": 0, "magnetic_order": "none"}, "notes_on_the_results": {"notes": ["Charges from +4 to −4 were calculated, in a supercell of 288 atoms whose images lie 9.2 Å apart. There, at one mean-value k-point, away from Γ, VASP relaxed 25 defect structures with PBEsol, and then, with r²SCAN, the best at each charge that the defect held. A relaxation stops, often at its first step in the second functional, once it is predicted to gain under 4 meV more in the first or 8 meV in the second, and that gain is counted. One that runs out of steps may have up to 50 meV left. The size correction (after Kumagai and Oba) uses a static permittivity of 9.8 to 10.3 by axis. Of three sites it is on the one that is lowest at a charge of +4, by 0.07 and 0.20 eV in PBEsol. Its other charges were started only there, and on another site its levels may differ. Of the eight sites that C has, only three were calculated.", "Aligned by the mean electrostatic potential, HSE06's valence-band top lies 0.49 eV below r²SCAN's, and its conduction-band bottom 0.03 eV above r²SCAN's, whose gap is 2.35 eV with the supercell's settings. Unless it is said below, a deep level stays put while those edges move, so its depth changes by that edge's shift.", "At a charge of +2, its 4 nearest Si (at first 1.89 Å away) move about 0.15 Å outwards. At a charge of +1, with one unpaired electron and 52% of the atoms' spin on three Si, its 4 nearest Si (at first 1.89 Å away) move about 0.05 Å outwards. At a charge of 0, its 4 nearest Si (at first 1.89 Å away) move about 0.05 Å inwards. At a charge of −1, with one unpaired electron and 65% of the atoms' spin on four Si and two C, its 4 nearest Si (at first 1.89 Å away) move about 0.1 Å inwards.", "At a charge of +1 the defect can capture a hole from the valence-band top, which frees 1.54 eV. The atoms then move, by 2.0 amu^½ Å in mass-weighted distance, and give 0.34 eV to phonons, so the emission peaks at 1.21 eV. By the forces that set off that motion, the phonons' mean energy is 52 meV, and so the Huang–Rhys factor is 6.5. That makes the band 0.31 eV wide at half its height in the cold, and 0.36 eV at 300 K. The two states' parabolas cross 1.1 eV up, which is the classical barrier to capture without light. Any error in HSE06's gap passes into these energies. Stiff modes rule the phonons' mean energy, so the Huang–Rhys factor is a lower bound. In our tests in GaN, this method's emission peaks were 0.15 to 0.9 eV too low.", "These further numbers aren't settled. A state at a charge of −2 isn't counted, since a carrier is too loosely held for this method to be trusted on its energy. If it is counted, then by r²SCAN's own states, at +2, +1, 0, −1 and −2, (0/−2) lies 0.10 eV below the conduction-band bottom. A carrier in a wide orbital is counted from its band edge there, and moves with it from r²SCAN to HSE06. The energy of so spread an electron depends on the cell. At its one k-point, the perfect crystal's lowest empty level lies 0.29 eV above the conduction-band bottom.", "The level (0/−1) lies so near the conduction-band bottom that the charge −1 may not be stable. HSE06 often makes so wide a gap too narrow, by a few tenths of an eV or, in the widest, by over 2 eV, so levels may lie further from one edge or both than is given, and one just inside the true gap may be missed. The edges' error also passes into the formation energies of charged states, and of those with a shallow or localised carrier.", "The remaining notes are on the crystal's structure and ground state.", "One structure of this formula that might lie lower, SiC (a second form in space group R3m, with 98 atoms in its primitive cell), went uncalculated, so the energy above the hull may be too low."]}, "run_times": {"this_property": ["Our DFT code, r²SCAN single point (32 atoms, 64 k-points): 8 s on 4 vCPUs (AMD EPYC).", "Our DFT code, HSE06 single point (32 atoms, 64 k-points): 62 s on 16 vCPUs (AMD EPYC).", "Our DFT code, r²SCAN single point with band energies (32 atoms, 100 k-points, bands at 4 k-points): 11 s on 4 vCPUs (AMD EPYC).", "Our DFT code, r²SCAN DFPT Γ-point phonons, permittivity and Born charges with their ground state (32 atoms, 64 k-points, further k-points of its own for the field's response): 94 s on 16 vCPUs (AMD EPYC).", "pydefect, finite-size charge corrections, 28 runs: 4 to 8 s each on 4 vCPUs (AMD EPYC), summing to 2.5 min.", "Its runs, timed or not, include those on the perfect crystal, and any on an element, but not those behind its hull of competing phases."]}}